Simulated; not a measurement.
{"material": "amorphous SiO₂/largely crystalline HfO₂ with an oxide layer of 75% Zr and 25% Hg", "family": "dipole layers between amorphous silica and largely crystalline hafnia", "design": {"dopant": "Zr", "codopant": "Hg", "share": 25}, "added_cations_1e14_per_cm2": {"Hg": 1.81, "Zr": 5.44}, "method": "Learned potentials made this structure. NEP89 quenched the two films, and PET-MAD relaxed them, and then, with every mass set to 25 u, melted the middle of the stack at 5000 K, held it at 3200 K for 4.5 ps, cooled it to 1400 K in 9 ps and then to 100 K, and relaxed it. r²SCAN at 500 eV (PAW, Γ point, dipole correction) then relaxed it for up to 12 steps, towards 0.12 eV/Å. Atoms tagged 0 stayed where the potentials put them, and those tagged 2 moved as one body. The undoped stacks' and crystalline oxides' values were calculated beforehand in the DFT code, with the same PAW files. A threshold shift is the vacuum step of a blank, which is the same stack with a layer of HfO₂, less this stack's.", "check_against_measurements": "This method missed its check: for six elements, differences between mean shifts were 0.32 V off, where 0.25 was allowed and predicting no change gives 0.44. That supports a large change's direction, and not its size. The other quantities are unchecked. No measured shift was compared for Hg. No measured shift was compared for Zr.", "limits": "There is no silicon channel, gate metal or fixed charge, and the layer was put at the interface by hand. The potentials have no explicit long-range electrostatics. PET-MAD's energies favour large dipoles more than r²SCAN's do, so it probably exaggerates differences between layers. The slab's free faces can set its gap. The melt's height is fixed by an assumed volume for each oxide, which the added thickness mostly repeats.", "note": "This is one small glass. Its step scatters from glass to glass by 0.6 to 1.2 V, depending on the layer, so only the mean of many is a prediction. A state's shares are as the DFT code divides it among the atoms, and another division would give other shares.", "zero_of_the_shifts": "The blank only adds HfO₂ to HfO₂, which should shift nothing, yet its vacuum step lies 0.26 ± 0.05 V from that of the stack with no layer, for an unknown cause. So the zero of these shifts is unsure by about that much, and those from the blank were mostly more negative than the measured ones.", "threshold_shift_of_all_cells_V": {"mean": -0.465, "standard_error": 0.078, "cells": 104, "mean_from_the_stack_with_no_layer": -0.166}, "r2SCAN": {"vacuum_step_hafnia_less_silica_eV": -0.937, "slab_gap_eV": 0.621, "highest_filled_state_shares": {"O": 0.95, "Si": 0.0, "Hf": 0.04, "Zr": 0.0, "Hg": 0.0}, "lowest_empty_state_shares": {"O": 0.49, "Si": 0.0, "Hf": 0.03, "Zr": 0.01, "Hg": 0.46}, "threshold_shift_V": -0.904, "largest_force_left_eV_per_angstrom": 0.3, "dopants": {"Hg": {"effective_coordination_number": 2.47, "oxygen_bond_angstrom": 2.192, "share_of_its_oxygens_on_Si": 0.0, "share_of_its_oxygens_on_Hf": 0.6}, "Zr": {"effective_coordination_number": 5.18, "oxygen_bond_angstrom": 2.075, "share_of_its_oxygens_on_Si": 0.21, "share_of_its_oxygens_on_Hf": 0.71}}, "Si_O_Si_bridges": 45, "oxygens_on_one_Si": 6, "O_O_bonds": 0}, "structure_from_the_learned_potentials": {"cell_angstrom": [10.5, 10.5, 30.0], "elements": "O Si O Si O O Si Si O Si O Si O O O O Si O O O O Si Si O O O Si O O O O O Si O O O O Si O O O O Si O O Si Si Si O O O Si O O Si O O O O O O Si Si O O O O O Si Si Si Si O Hf O O Hf O O O Hf Hf O O O Hf O Hf O Hf O O Hf O O O O Hf O O O O O Hf Hf O O Hf Hf O O Hf Hf O Hf O O Hf O O O O O O O O Hf O Hf O Hf O O O O O O Hf O O O Hf Hf Hf O Zr O Zr O O O Zr O Zr O Hg O O O Zr O O O Hg O Zr", "tags": "0011100001111100010101111001100101010111011010111111001101100000000000111122222221121211112122221211111121212222222221211112222111221212111121111111111111111111111111", "positions_angstrom": [[10.264, 2.8, 5.747], [2.263, 7.018, 7.291], [0.285, 2.308, 16.639], [7.197, 0.788, 12.509], [1.246, 5.663, 10.74], [3.798, 2.827, 8.536], [10.419, 5.594, 7.787], [8.931, 3.667, 6.256], [3.517, 6.931, 6.288], [6.378, 9.009, 14.217], [5.434, 1.906, 10.134], [4.036, 2.718, 10.092], [9.677, 4.254, 12.016], [4.732, 3.139, 15.592], [2.628, 7.058, 8.872], [5.298, 7.05, 8.112], [6.586, 6.3, 8.704], [2.94, 0.59, 12.831], [7.691, 7.498, 8.769], [9.175, 6.52, 10.918], [1.378, 5.684, 7.108], [1.807, 1.253, 11.814], [7.595, 6.592, 15.124], [9.326, 2.381, 10.255], [0.833, 0.114, 11.247], [4.754, 1.205, 6.595], [3.985, 2.627, 6.932], [7.146, 0.176, 10.966], [2.722, 2.017, 10.731], [5.816, 10.239, 8.565], [1.142, 0.468, 6.377], [5.903, 8.961, 15.732], [9.658, 3.0, 8.817], [4.954, 9.267, 13.374], [2.437, 2.69, 6.383], [5.152, 5.225, 12.816], [10.167, 6.987, 8.563], [10.378, 5.691, 11.671], [4.178, 4.169, 10.698], [7.423, 10.152, 13.634], [7.506, 3.908, 5.469], [3.723, 6.669, 11.17], [5.777, 0.321, 10.088], [3.308, 9.922, 7.687], [0.624, 2.212, 12.418], [5.055, 7.336, 6.525], [0.635, 9.406, 10.234], [9.084, 7.51, 9.646], [6.145, 5.842, 10.232], [8.386, 1.909, 12.602], [9.567, 8.97, 10.13], [4.877, 5.513, 11.255], [1.452, 8.335, 6.783], [1.031, 9.946, 8.783], [2.302, 6.865, 10.436], [4.559, 10.13, 10.935], [5.306, 8.948, 6.301], [1.56, 8.24, 10.854], [3.046, 6.354, 15.124], [5.923, 6.235, 5.659], [10.247, 4.506, 8.969], [1.723, 9.815, 7.362], [6.281, 4.722, 6.23], [6.855, 5.044, 7.72], [4.933, 3.802, 6.302], [8.547, 2.899, 7.638], [9.44, 5.187, 6.565], [0.447, 2.175, 8.232], [0.943, 2.064, 6.662], [4.836, 10.209, 7.26], [4.47, 0.051, 12.52], [9.634, 2.656, 11.844], [2.378, 3.044, 18.556], [9.441, 9.254, 20.259], [0.607, 6.527, 24.467], [0.601, 8.968, 24.529], [9.356, 2.581, 24.106], [2.352, 6.576, 22.509], [4.102, 6.526, 24.466], [2.353, 1.328, 22.525], [2.352, 7.822, 24.098], [6.066, 7.072, 20.395], [1.053, 5.0, 16.721], [9.353, 9.301, 22.716], [9.349, 0.193, 18.821], [5.855, 2.58, 24.106], [7.926, 7.895, 20.635], [5.554, 1.696, 20.299], [9.045, 2.644, 18.461], [2.169, 6.952, 20.5], [5.85, 6.58, 22.508], [7.197, 3.786, 17.013], [0.606, 5.163, 22.991], [2.353, 4.046, 22.709], [7.604, 8.969, 24.531], [0.604, 3.725, 24.525], [7.894, 0.073, 20.92], [9.353, 7.824, 24.099], [0.464, 2.683, 20.136], [5.339, 0.786, 18.52], [9.717, 9.759, 16.208], [0.403, 6.308, 13.041], [4.162, 0.165, 20.872], [7.54, 4.21, 18.911], [4.103, 10.415, 23.007], [7.458, 1.203, 16.296], [9.356, 6.576, 22.512], [0.439, 3.686, 18.16], [7.605, 10.416, 23.009], [5.855, 4.051, 22.712], [7.605, 1.283, 24.484], [2.354, 2.578, 24.107], [0.603, 10.415, 23.007], [9.357, 4.046, 22.707], [7.607, 5.163, 22.988], [0.607, 1.281, 24.483], [4.102, 8.967, 24.527], [9.193, 1.67, 20.33], [4.105, 1.281, 24.482], [4.128, 5.444, 20.789], [3.844, 8.408, 17.07], [0.627, 5.412, 20.966], [0.375, 7.92, 20.855], [5.855, 9.305, 22.719], [7.607, 3.726, 24.521], [5.854, 1.332, 22.525], [5.853, 7.823, 24.098], [4.071, 7.958, 20.602], [5.658, 7.344, 17.15], [5.543, 3.322, 18.823], [4.103, 5.162, 22.99], [2.352, 9.301, 22.716], [7.639, 5.36, 20.85], [9.354, 1.327, 22.526], [0.401, 0.177, 20.914], [7.602, 6.528, 24.462], [7.656, 7.397, 16.596], [2.175, 1.575, 20.248], [2.471, 0.316, 18.817], [3.863, 2.739, 20.592], [4.103, 3.724, 24.523], [3.8, 4.358, 19.142], [9.266, 1.029, 16.986], [9.451, 6.359, 20.349], [0.958, 7.466, 15.986], [4.364, 4.897, 14.659], [9.43, 5.091, 18.771], [1.116, 5.649, 14.793], [4.205, 5.746, 17.468], [7.224, 7.631, 13.903], [5.61, 1.232, 12.786], [2.431, 6.813, 17.293], [9.152, 6.159, 15.158], [9.641, 7.902, 16.714], [7.416, 2.677, 20.403], [2.34, 2.099, 15.385], [6.14, 5.865, 15.41], [5.807, 8.444, 18.83], [2.211, 8.158, 18.858], [3.932, 9.442, 19.148], [2.373, 4.049, 14.327], [6.42, 5.999, 18.726], [9.646, 7.832, 18.691], [3.183, 10.238, 16.048], [2.101, 5.618, 18.967], [5.959, 2.288, 16.938]]}, "structure_after_r2SCAN": {"cell_angstrom": [10.5, 10.5, 30.0], "elements": "O Si O Si O O Si Si O Si O Si O O O O Si O O O O Si Si O O O Si O O O O O Si O O O O Si O O O O Si O O Si Si Si O O O Si O O Si O O O O O O Si Si O O O O O Si Si Si Si O Hf O O Hf O O O Hf Hf O O O Hf O Hf O Hf O O Hf O O O O Hf O O O O O Hf Hf O O Hf Hf O O Hf Hf O Hf O O Hf O O O O O O O O Hf O Hf O Hf O O O O O O Hf O O O Hf Hf Hf O Zr O Zr O O O Zr O Zr O Hg O O O Zr O O O Hg O Zr", "tags": "0011100001111100010101111001100101010111011010111111001101100000000000111122222221121211112122221211111121212222222221211112222111221212111121111111111111111111111111", "positions_angstrom": [[10.264, 2.8, 5.747], [2.263, 7.018, 7.291], [0.612, 2.755, 16.708], [7.225, 0.926, 12.461], [1.265, 5.688, 10.761], [3.798, 2.827, 8.536], [10.419, 5.594, 7.787], [8.931, 3.667, 6.256], [3.517, 6.931, 6.288], [6.512, 9.19, 14.173], [5.456, 1.956, 10.115], [4.051, 2.76, 10.096], [9.747, 4.33, 12.07], [4.574, 3.412, 15.714], [2.628, 7.058, 8.872], [5.298, 7.05, 8.112], [6.586, 6.3, 8.704], [2.98, 0.629, 12.892], [7.691, 7.498, 8.769], [9.173, 6.538, 10.906], [1.378, 5.684, 7.108], [1.842, 1.28, 11.853], [7.739, 6.822, 15.182], [9.362, 2.426, 10.281], [0.885, 0.139, 11.26], [4.754, 1.205, 6.595], [3.985, 2.627, 6.932], [7.165, 0.263, 10.948], [2.764, 2.042, 10.773], [5.816, 10.239, 8.565], [1.142, 0.468, 6.377], [6.091, 9.263, 15.701], [9.658, 3.0, 8.817], [5.082, 9.336, 13.343], [2.437, 2.69, 6.383], [5.17, 5.425, 12.84], [10.167, 6.987, 8.563], [10.396, 5.767, 11.672], [4.204, 4.193, 10.758], [7.537, 10.328, 13.598], [7.506, 3.908, 5.469], [3.732, 6.721, 11.154], [5.786, 0.37, 10.069], [3.308, 9.922, 7.687], [0.648, 2.244, 12.433], [5.055, 7.336, 6.525], [0.64, 9.437, 10.242], [9.088, 7.532, 9.633], [6.153, 5.856, 10.236], [8.38, 2.069, 12.591], [9.574, 8.99, 10.134], [4.883, 5.572, 11.249], [1.452, 8.335, 6.783], [1.031, 9.946, 8.783], [2.304, 6.897, 10.43], [4.575, 10.197, 10.945], [5.306, 8.948, 6.301], [1.561, 8.264, 10.856], [3.137, 6.875, 15.092], [5.923, 6.235, 5.659], [10.247, 4.506, 8.969], [1.723, 9.815, 7.362], [6.281, 4.722, 6.23], [6.855, 5.044, 7.72], [4.933, 3.802, 6.302], [8.547, 2.899, 7.638], [9.44, 5.187, 6.565], [0.447, 2.175, 8.232], [0.943, 2.064, 6.662], [4.836, 10.209, 7.26], [4.512, 0.116, 12.529], [9.679, 2.74, 11.854], [2.577, 3.547, 18.573], [9.543, 9.839, 20.295], [0.74, 7.136, 24.483], [0.735, 9.578, 24.545], [9.49, 3.19, 24.122], [2.486, 7.185, 22.524], [4.236, 7.135, 24.482], [2.487, 1.938, 22.54], [2.486, 8.431, 24.114], [6.198, 7.576, 20.423], [1.265, 5.44, 16.733], [9.486, 9.91, 22.732], [9.481, 0.783, 18.862], [5.989, 3.19, 24.122], [8.021, 8.486, 20.638], [5.732, 2.271, 20.359], [9.339, 3.242, 18.429], [2.269, 7.49, 20.521], [5.984, 7.189, 22.524], [7.305, 4.183, 17.008], [0.739, 5.772, 23.006], [2.487, 4.656, 22.725], [7.738, 9.578, 24.547], [0.738, 4.334, 24.541], [8.026, 0.703, 20.93], [9.487, 8.434, 24.115], [0.681, 3.286, 20.223], [5.516, 1.293, 18.583], [9.974, 10.306, 16.316], [0.396, 6.51, 13.004], [4.248, 0.765, 20.856], [7.682, 4.766, 18.863], [4.237, 11.024, 23.023], [7.595, 1.596, 16.408], [9.49, 7.186, 22.528], [0.642, 4.348, 18.333], [7.738, 11.026, 23.025], [5.989, 4.66, 22.727], [7.738, 1.892, 24.5], [2.488, 3.188, 24.123], [0.737, 11.024, 23.023], [9.491, 4.656, 22.723], [7.741, 5.772, 23.004], [0.741, 1.891, 24.499], [4.235, 9.576, 24.543], [9.387, 2.27, 20.38], [4.238, 1.89, 24.498], [4.286, 6.038, 20.772], [3.917, 8.944, 17.014], [0.742, 6.004, 20.957], [0.501, 8.51, 20.825], [5.988, 9.914, 22.735], [7.741, 4.335, 24.537], [5.988, 1.942, 22.54], [5.986, 8.432, 24.114], [4.23, 8.542, 20.682], [5.763, 7.804, 17.117], [5.684, 3.818, 18.829], [4.237, 5.772, 23.006], [2.486, 9.91, 22.732], [7.75, 5.947, 20.845], [9.488, 1.937, 22.542], [0.549, 0.78, 20.91], [7.736, 7.137, 24.478], [7.795, 7.699, 16.62], [2.357, 2.125, 20.296], [2.621, 0.828, 18.781], [4.023, 3.314, 20.629], [4.237, 4.333, 24.539], [3.984, 4.907, 19.177], [9.427, 1.565, 17.046], [9.554, 6.948, 20.385], [1.01, 7.926, 16.028], [4.378, 5.369, 14.665], [9.563, 5.694, 18.78], [1.14, 6.141, 14.78], [4.297, 6.23, 17.426], [7.396, 7.827, 13.929], [5.631, 1.322, 12.779], [2.538, 7.28, 17.28], [9.303, 6.405, 15.226], [9.704, 8.424, 16.745], [7.602, 3.265, 20.343], [2.51, 2.926, 15.923], [6.241, 6.154, 15.446], [5.91, 8.916, 18.792], [2.405, 8.642, 18.863], [4.15, 9.921, 19.232], [2.444, 4.583, 14.351], [6.492, 6.472, 18.725], [9.718, 8.432, 18.692], [2.681, 10.713, 16.581], [2.2, 6.087, 18.984], [6.074, 2.673, 17.019]]}, "run_times": ["melt and quench of 2 cells with the learned potential PET-MAD, 64 runs (166 atoms): 2,075 to 6,027 s each on 4 vCPUs (AMD EPYC, Intel Xeon).", "r²SCAN relaxation, 120 runs (166 atoms): 161 to 1,134 s each on 16 vCPUs (AMD EPYC, Intel Xeon).", "HSE06 single point, 3 runs (166 atoms): 475 to 554 s each on 16 vCPUs (AMD EPYC)."]}